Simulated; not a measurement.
{"material": "amorphous Al₀.₆Ge₀.₄O₁.₇ on GaN", "family": "amorphous insulators on GaN and silicon carbide", "design": {"channel": "GaN", "host": "Al", "guest": "Ge", "share": 0.4, "nitrogen": 0}, "what": "one periodic stack of amorphous Al₀.₆Ge₀.₄O₁.₇ and GaN(0001), with two interfaces", "formula": "Al28Ga120Ge19H18N120O89", "method": "Quenched from the melt with the learned potential PET-MAD, and partly relaxed in r²SCAN with the channel's inner planes held. The barriers use this stack's line-up, HSE06 edges for the channel, and dielectric-dependent PBE0 edges for the vibrating glass. The channel is two mirrored halves, whose backs are capped with hydrogen and face each other across a gap.", "check_against_measurements": {"summary": "Barriers for holes were compared with 18 photoemission values from three groups, mostly of simple oxides on GaN. A change of insulator within one group's values was 0.63 eV off, against 1.03 eV for predicting no change, but among the metal oxides alone it was hardly better than predicting no change. Barriers for electrons failed the same check (1.6 eV off, no better than no change), and oxynitrides, the interface's own dipole and the other properties are unchecked.", "properties": {"barrier for holes": {"bar": "missed, with an error in a change of 0.63 eV, where 0.5 was allowed and predicting no change gives 1.03", "least_change_taken_as_resolved": "0.65 eV"}}, "failed": {"barrier for electrons": "an error in a change of 1.63 eV, against a bar of 0.50 and 1.60 for predicting no change"}}, "known_limit": "Against 12 measured cases on GaN and SiC, ten of this method's conduction edges were within about 0.8 eV, as often high as low. MgO's was about 3 eV too low, and that of an oxide of Al and Ti 1.5 eV too high. So a change in the barrier for electrons between insulators was no better than predicting none.", "caveats": ["By our own rule, a cell is partly crystallised if its cations' strongest Bragg peak is over half a perfect crystal's. Glassy ones have 0.15 to 0.4 of it, and some lie between.", "The hybrid's gaps of these glasses can miss those of real films by about 2 eV either way. Silica's is 9.9 eV against a measured 8.9 (Afanas'ev and Stesmans, 2000), and MgO's barriers on GaN are 2.3 eV for holes and 0.1 for electrons, against a measured 1.2 and 2.8 (Supardan and colleagues, 2019)."], "against_photoemission": "This very pair wasn't compared. In the check's Al₂O₃ on GaN, the insulator's conduction edge over the channel's valence edge is 0.13 eV above the median of 3 series of measurements (whose values span 0.8 eV), and the barrier for holes is within 0.1 eV of the median of 2 series of measurements (whose values span 0.8 eV). In the check's Al₀.₆₄Ti₀.₃₆O₁.₆₈ on GaN, the insulator's conduction edge over the channel's valence edge is 1.55 eV above one group's measured value, and the barrier for holes is 0.66 eV above one group's measured value. This design may miss by another amount.", "quench_ps": 13.8, "partly_crystallised": false, "strongest_bragg_peak_of_the_cations": 0.271, "barriers_ev": {"electrons": 1.784, "holes": 1.833}, "r2scan_gap_at_one_k_point_ev": 2.336, "largest_force_left_ev_angstrom": 0.11, "structure_from_learned_potential": {"lattice_angstrom": [[9.567, 5.524, 0.0], [-9.567, 5.524, 0.0], [0.0, 0.0, 46.238]], "sites_fractional": [["Ga", 0.0041, 0.5015, 0.6066], ["Ga", 0.1726, 0.8405, 0.607], ["Ga", 0.0103, 0.0098, 0.608], ["Ga", 0.1683, 0.3399, 0.6107], ["Ga", 0.3374, 0.6708, 0.6067], ["Ga", 0.3423, 0.1695, 0.6063], ["Ga", 0.5007, 0.4939, 0.6087], ["Ga", 0.6782, 0.8327, 0.6051], ["Ga", 0.5092, 0.9972, 0.6052], ["Ga", 0.67, 0.3322, 0.6046], ["Ga", 0.8373, 0.6657, 0.6038], ["Ga", 0.8374, 0.1656, 0.6061], ["N", 0.1682, 0.6697, 0.5933], ["N", 0.3447, 0.0035, 0.5922], ["N", 0.1757, 0.1764, 0.5938], ["N", 0.335, 0.5005, 0.5951], ["N", 0.5076, 0.8287, 0.5917], ["N", 0.5052, 0.3341, 0.5918], ["N", 0.6663, 0.6606, 0.5929], ["N", 0.8416, 0.0019, 0.592], ["N", 0.6727, 0.1671, 0.5924], ["N", 0.8383, 0.4994, 0.5921], ["N", 0.0017, 0.8384, 0.5931], ["N", 0.0036, 0.335, 0.5934], ["Ga", 0.1667, 0.6673, 0.5509], ["Ga", 0.3349, 0.0007, 0.5506], ["Ga", 0.1678, 0.1686, 0.5514], ["Ga", 0.3331, 0.4993, 0.5519], ["Ga", 0.5006, 0.8322, 0.5501], ["Ga", 0.5001, 0.3335, 0.5503], ["Ga", 0.6655, 0.6652, 0.5506], ["Ga", 0.8349, 0.0003, 0.5504], ["Ga", 0.6674, 0.1664, 0.5503], ["Ga", 0.8343, 0.4997, 0.5501], ["Ga", 0.0007, 0.8352, 0.5509], ["Ga", 0.0011, 0.3335, 0.5511], ["N", 0.0, 0.5, 0.5368], ["N", 0.1667, 0.8333, 0.5368], ["N", 0.0, 0.0, 0.5368], ["N", 0.1667, 0.3333, 0.5368], ["N", 0.3333, 0.6667, 0.5368], ["N", 0.3333, 0.1667, 0.5368], ["N", 0.5, 0.5, 0.5368], ["N", 0.6667, 0.8333, 0.5368], ["N", 0.5, 0.0, 0.5368], ["N", 0.6667, 0.3333, 0.5368], ["N", 0.8333, 0.6667, 0.5368], ["N", 0.8333, 0.1667, 0.5368], ["Ga", 0.0, 0.5, 0.4945], ["Ga", 0.1667, 0.8333, 0.4945], ["Ga", 0.0, 0.0, 0.4945], ["Ga", 0.1667, 0.3333, 0.4945], ["Ga", 0.3333, 0.6667, 0.4945], ["Ga", 0.3333, 0.1667, 0.4945], ["Ga", 0.5, 0.5, 0.4945], ["Ga", 0.6667, 0.8333, 0.4945], ["Ga", 0.5, 0.0, 0.4945], ["Ga", 0.6667, 0.3333, 0.4945], ["Ga", 0.8333, 0.6667, 0.4945], ["Ga", 0.8333, 0.1667, 0.4945], ["N", 0.1667, 0.6667, 0.4806], ["N", 0.3333, 1.0, 0.4806], ["N", 0.1667, 0.1667, 0.4806], ["N", 0.3333, 0.5, 0.4806], ["N", 0.5, 0.8333, 0.4806], ["N", 0.5, 0.3333, 0.4806], ["N", 0.6667, 0.6667, 0.4806], ["N", 0.8333, 1.0, 0.4806], ["N", 0.6667, 0.1667, 0.4806], ["N", 0.8333, 0.5, 0.4806], ["N", 0.0, 0.8333, 0.4806], ["N", 1.0, 0.3333, 0.4806], ["Ga", 0.1667, 0.6667, 0.4383], ["Ga", 0.3333, 1.0, 0.4383], ["Ga", 0.1667, 0.1667, 0.4383], ["Ga", 0.3333, 0.5, 0.4383], ["Ga", 0.5, 0.8333, 0.4383], ["Ga", 0.5, 0.3333, 0.4383], ["Ga", 0.6667, 0.6667, 0.4383], ["Ga", 0.8333, 1.0, 0.4383], ["Ga", 0.6667, 0.1667, 0.4383], ["Ga", 0.8333, 0.5, 0.4383], ["Ga", 0.0, 0.8333, 0.4383], ["Ga", 1.0, 0.3333, 0.4383], ["N", 0.0, 0.5, 0.4245], ["N", 0.1667, 0.8333, 0.4245], ["N", 0.0, 0.0, 0.4245], ["N", 0.1667, 0.3333, 0.4245], ["N", 0.3333, 0.6667, 0.4245], ["N", 0.3333, 0.1667, 0.4245], ["N", 0.5, 0.5, 0.4245], ["N", 0.6667, 0.8333, 0.4245], ["N", 0.5, 0.0, 0.4245], ["N", 0.6667, 0.3333, 0.4245], ["N", 0.8333, 0.6667, 0.4245], ["N", 0.8333, 0.1667, 0.4245], ["Ga", 0.0, 0.5, 0.3821], ["Ga", 0.1667, 0.8333, 0.3821], ["Ga", 0.0, 0.0, 0.3821], ["Ga", 0.1667, 0.3333, 0.3821], ["Ga", 0.3333, 0.6667, 0.3821], ["Ga", 0.3333, 0.1667, 0.3821], ["Ga", 0.5, 0.5, 0.3821], ["Ga", 0.6667, 0.8333, 0.3821], ["Ga", 0.5, 0.0, 0.3821], ["Ga", 0.6667, 0.3333, 0.3821], ["Ga", 0.8333, 0.6667, 0.3821], ["Ga", 0.8333, 0.1667, 0.3821], ["N", 0.1667, 0.6667, 0.3683], ["N", 0.3333, 1.0, 0.3683], ["N", 0.1667, 0.1667, 0.3683], ["N", 0.3333, 0.5, 0.3683], ["N", 0.5, 0.8333, 0.3683], ["N", 0.5, 0.3333, 0.3683], ["N", 0.6667, 0.6667, 0.3683], ["N", 0.8333, 1.0, 0.3683], ["N", 0.6667, 0.1667, 0.3683], ["N", 0.8333, 0.5, 0.3683], ["N", 0.0, 0.8333, 0.3683], ["N", 1.0, 0.3333, 0.3683], ["H", 0.3333, 1.0, 0.3462], ["H", 0.1667, 0.1667, 0.3462], ["H", 0.3333, 0.5, 0.3462], ["H", 0.5, 0.8333, 0.3462], ["H", 0.6667, 0.6667, 0.3462], ["H", 0.6667, 0.1667, 0.3462], ["H", 0.8333, 0.5, 0.3462], ["H", 0.0, 0.8333, 0.3462], ["H", 1.0, 0.3333, 0.3462], ["Ga", 0.996, 0.4986, 0.0016], ["Ga", 0.1563, 0.8283, 0.9977], ["Ga", 0.9962, 0.9972, 0.999], ["Ga", 0.1622, 0.3344, 0.0012], ["Ga", 0.3303, 0.6707, 0.0012], ["Ga", 0.3336, 0.1662, 0.0013], ["Ga", 0.4945, 0.5021, 0.004], ["Ga", 0.6656, 0.8364, 0.0005], ["Ga", 0.4889, 0.997, 0.9955], ["Ga", 0.668, 0.3398, 0.0019], ["Ga", 0.8291, 0.6618, 0.9983], ["Ga", 0.83, 0.1654, 0.0017], ["N", 0.1628, 0.6669, 0.0139], ["N", 0.3256, 0.9947, 0.013], ["N", 0.1636, 0.1665, 0.0123], ["N", 0.3264, 0.5009, 0.015], ["N", 0.4982, 0.8382, 0.0132], ["N", 0.4953, 0.3348, 0.0161], ["N", 0.6644, 0.6683, 0.0135], ["N", 0.8342, 0.0015, 0.0145], ["N", 0.6595, 0.1633, 0.0118], ["N", 0.8351, 0.5038, 0.0158], ["N", 0.9946, 0.8333, 0.0135], ["N", 0.9963, 0.3307, 0.015], ["Ga", 0.166, 0.6673, 0.056], ["Ga", 0.3324, 0.9982, 0.0553], ["Ga", 0.1661, 0.1662, 0.0557], ["Ga", 0.3322, 0.5003, 0.057], ["Ga", 0.5001, 0.835, 0.0556], ["Ga", 0.4995, 0.3332, 0.0572], ["Ga", 0.668, 0.6676, 0.056], ["Ga", 0.8342, 0.0001, 0.0564], ["Ga", 0.6645, 0.1653, 0.0553], ["Ga", 0.8339, 0.5013, 0.0568], ["Ga", 0.9997, 0.8332, 0.0554], ["Ga", 0.9996, 0.3332, 0.0568], ["N", 0.0, 0.5, 0.07], ["N", 0.1667, 0.8333, 0.07], ["N", 0.0, 0.0, 0.07], ["N", 0.1667, 0.3333, 0.07], ["N", 0.3333, 0.6667, 0.07], ["N", 0.3333, 0.1667, 0.07], ["N", 0.5, 0.5, 0.07], ["N", 0.6667, 0.8333, 0.07], ["N", 0.5, 0.0, 0.07], ["N", 0.6667, 0.3333, 0.07], ["N", 0.8333, 0.6667, 0.07], ["N", 0.8333, 0.1667, 0.07], ["Ga", 0.0, 0.5, 0.1123], ["Ga", 0.1667, 0.8333, 0.1123], ["Ga", 0.0, 0.0, 0.1123], ["Ga", 0.1667, 0.3333, 0.1123], ["Ga", 0.3333, 0.6667, 0.1123], ["Ga", 0.3333, 0.1667, 0.1123], ["Ga", 0.5, 0.5, 0.1123], ["Ga", 0.6667, 0.8333, 0.1123], ["Ga", 0.5, 0.0, 0.1123], ["Ga", 0.6667, 0.3333, 0.1123], ["Ga", 0.8333, 0.6667, 0.1123], ["Ga", 0.8333, 0.1667, 0.1123], ["N", 0.1667, 0.6667, 0.1262], ["N", 0.3333, 1.0, 0.1262], ["N", 0.1667, 0.1667, 0.1262], ["N", 0.3333, 0.5, 0.1262], ["N", 0.5, 0.8333, 0.1262], ["N", 0.5, 0.3333, 0.1262], ["N", 0.6667, 0.6667, 0.1262], ["N", 0.8333, 1.0, 0.1262], ["N", 0.6667, 0.1667, 0.1262], ["N", 0.8333, 0.5, 0.1262], ["N", 0.0, 0.8333, 0.1262], ["N", 1.0, 0.3333, 0.1262], ["Ga", 0.1667, 0.6667, 0.1685], ["Ga", 0.3333, 1.0, 0.1685], ["Ga", 0.1667, 0.1667, 0.1685], ["Ga", 0.3333, 0.5, 0.1685], ["Ga", 0.5, 0.8333, 0.1685], ["Ga", 0.5, 0.3333, 0.1685], ["Ga", 0.6667, 0.6667, 0.1685], ["Ga", 0.8333, 1.0, 0.1685], ["Ga", 0.6667, 0.1667, 0.1685], ["Ga", 0.8333, 0.5, 0.1685], ["Ga", 0.0, 0.8333, 0.1685], ["Ga", 1.0, 0.3333, 0.1685], ["N", 0.0, 0.5, 0.1824], ["N", 0.1667, 0.8333, 0.1824], ["N", 0.0, 0.0, 0.1824], ["N", 0.1667, 0.3333, 0.1824], ["N", 0.3333, 0.6667, 0.1824], ["N", 0.3333, 0.1667, 0.1824], ["N", 0.5, 0.5, 0.1824], ["N", 0.6667, 0.8333, 0.1824], ["N", 0.5, 0.0, 0.1824], ["N", 0.6667, 0.3333, 0.1824], ["N", 0.8333, 0.6667, 0.1824], ["N", 0.8333, 0.1667, 0.1824], ["Ga", 0.0, 0.5, 0.2247], ["Ga", 0.1667, 0.8333, 0.2247], ["Ga", 0.0, 0.0, 0.2247], ["Ga", 0.1667, 0.3333, 0.2247], ["Ga", 0.3333, 0.6667, 0.2247], ["Ga", 0.3333, 0.1667, 0.2247], ["Ga", 0.5, 0.5, 0.2247], ["Ga", 0.6667, 0.8333, 0.2247], ["Ga", 0.5, 0.0, 0.2247], ["Ga", 0.6667, 0.3333, 0.2247], ["Ga", 0.8333, 0.6667, 0.2247], ["Ga", 0.8333, 0.1667, 0.2247], ["N", 0.1667, 0.6667, 0.2385], ["N", 0.3333, 1.0, 0.2385], ["N", 0.1667, 0.1667, 0.2385], ["N", 0.3333, 0.5, 0.2385], ["N", 0.5, 0.8333, 0.2385], ["N", 0.5, 0.3333, 0.2385], ["N", 0.6667, 0.6667, 0.2385], ["N", 0.8333, 1.0, 0.2385], ["N", 0.6667, 0.1667, 0.2385], ["N", 0.8333, 0.5, 0.2385], ["N", 0.0, 0.8333, 0.2385], ["N", 1.0, 0.3333, 0.2385], ["H", 0.3333, 1.0, 0.2606], ["H", 0.1667, 0.1667, 0.2606], ["H", 0.3333, 0.5, 0.2606], ["H", 0.5, 0.8333, 0.2606], ["H", 0.6667, 0.6667, 0.2606], ["H", 0.6667, 0.1667, 0.2606], ["H", 0.8333, 0.5, 0.2606], ["H", 0.0, 0.8333, 0.2606], ["H", 1.0, 0.3333, 0.2606], ["O", 0.6712, 0.3391, 0.6448], ["O", 0.7466, 0.5544, 0.8878], ["Al", 0.9996, 0.0961, 0.8308], ["Ge", 0.6814, 0.6996, 0.7834], ["O", 0.0745, 0.1561, 0.9094], ["O", 0.3165, 0.6825, 0.6458], ["O", 0.774, 0.2583, 0.7402], ["O", 0.2033, 0.0546, 0.7002], ["Ge", 0.2206, 0.0207, 0.8322], ["O", 0.6782, 0.7402, 0.7473], ["O", 0.7765, 0.0182, 0.7409], ["Ge", 0.5906, 0.4004, 0.8873], ["O", 0.354, 0.1953, 0.8218], ["O", 0.3943, 0.9976, 0.7877], ["O", 0.1062, 0.7752, 0.7285], ["O", 0.2763, 0.4685, 0.7649], ["O", 0.9981, 0.2277, 0.7623], ["O", 0.9031, 0.4672, 0.6965], ["O", 0.3125, 0.9503, 0.8511], ["O", 0.6818, 0.1136, 0.6899], ["Al", 0.5142, 0.3671, 0.953], ["O", 0.5518, 0.7279, 0.8664], ["Al", 0.7875, 0.8814, 0.7235], ["O", 0.5313, 0.8235, 0.9124], ["Al", 0.712, 0.3401, 0.8347], ["O", 0.2971, 0.6422, 0.8543], ["O", 0.9834, 0.8387, 0.6806], ["Ge", 0.0733, 0.8989, 0.7137], ["O", 0.4299, 0.8153, 0.8114], ["O", 0.9662, 0.9149, 0.741], ["O", 0.6678, 0.3932, 0.9658], ["O", 0.6821, 0.8783, 0.9621], ["Ge", 0.4274, 0.824, 0.6666], ["Ge", 0.8249, 0.0004, 0.9434], ["O", 0.6244, 0.7607, 0.8106], ["O", 0.3761, 0.1973, 0.9628], ["O", 0.0796, 0.0128, 0.8487], ["O", 0.8508, 0.7288, 0.7899], ["O", 0.5493, 0.2579, 0.7737], ["O", 0.5613, 0.5144, 0.7784], ["O", 0.0985, 0.4775, 0.8138], ["O", 0.495, 0.2246, 0.6948], ["O", 0.9158, 0.0034, 0.7972], ["O", 0.0238, 0.515, 0.7497], ["Al", 0.3628, 0.1465, 0.7838], ["Al", 0.9922, 0.2152, 0.885], ["O", 0.6305, 0.2795, 0.8718], ["O", 0.3599, 0.1843, 0.6467], ["Al", 0.8146, 0.4836, 0.6646], ["O", 0.9651, 0.8416, 0.9127], ["O", 0.9837, 0.007, 0.9573], ["Al", 0.9839, 0.8978, 0.7811], ["O", 0.6895, 0.0762, 0.7884], ["Ge", 0.0587, 0.4452, 0.6768], ["Al", 0.8226, 0.1548, 0.7148], ["Ge", 0.3269, 0.5194, 0.9462], ["O", 0.143, 0.3514, 0.8686], ["Al", 0.9954, 0.5567, 0.8197], ["Ge", 0.986, 0.3418, 0.9439], ["O", 0.4951, 0.4648, 0.6478], ["Al", 0.5278, 0.0946, 0.8668], ["O", 0.6791, 0.48, 0.6866], ["Al", 0.9114, 0.5703, 0.8788], ["O", 0.1354, 0.2599, 0.815], ["O", 0.1853, 0.8957, 0.6432], ["O", 0.0535, 0.6842, 0.8544], ["O", 0.9705, 0.4655, 0.9628], ["Al", 0.4091, 0.4346, 0.7543], ["Al", 0.4097, 0.1156, 0.9314], ["Ge", 0.8591, 0.4417, 0.7342], ["Al", 0.228, 0.7654, 0.8643], ["O", 0.0627, 0.0705, 0.6477], ["O", 0.8287, 0.6387, 0.6445], ["Al", 0.5685, 0.9972, 0.8179], ["O", 0.3696, 0.9242, 0.6854], ["O", 0.585, 0.1566, 0.8286], ["Ge", 0.0841, 0.015, 0.9201], ["Al", 0.2006, 0.0368, 0.6619], ["O", 0.4801, 0.0502, 0.9036], ["Al", 0.6533, 0.8983, 0.8833], ["O", 0.8414, 0.1325, 0.6449], ["O", 0.7477, 0.505, 0.7446], ["O", 0.9461, 0.3138, 0.9085], ["O", 0.4557, 0.4846, 0.9626], ["O", 0.3749, 0.4968, 0.8257], ["O", 0.8772, 0.4454, 0.8508], ["Al", 0.7037, 0.9857, 0.666], ["Ge", 0.8155, 0.765, 0.666], ["O", 0.5677, 0.8352, 0.6856], ["Ge", 0.5233, 0.3383, 0.6652], ["O", 0.2969, 0.2522, 0.7669], ["O", 0.2437, 0.0308, 0.9169], ["Al", 0.3989, 0.6774, 0.8901], ["O", 0.749, 0.8498, 0.6442], ["O", 0.3102, 0.7395, 0.7535], ["O", 0.5533, 0.9638, 0.6421], ["O", 0.9829, 0.2781, 0.6957], ["O", 0.5909, 0.9764, 0.8575], ["O", 0.4472, 0.991, 0.9556], ["Ge", 0.196, 0.4461, 0.8381], ["Al", 0.6131, 0.1459, 0.7628], ["Ge", 0.1608, 0.3039, 0.7778], ["O", 0.6139, 0.423, 0.8228], ["O", 0.1622, 0.9923, 0.7937], ["O", 0.506, 0.3038, 0.9187], ["O", 0.8649, 0.1703, 0.9605], ["O", 0.1277, 0.7256, 0.8001], ["O", 0.8242, 0.4391, 0.7989], ["Al", 0.6724, 0.4364, 0.7846], ["O", 0.8352, 0.6786, 0.9596], ["Al", 0.4698, 0.6899, 0.8316], ["O", 0.9731, 0.4875, 0.6475], ["Ge", 0.5101, 0.0774, 0.7006], ["Ge", 0.1643, 0.6528, 0.7313], ["Al", 0.8445, 0.0842, 0.7752], ["Ge", 0.2967, 0.8089, 0.7871], ["Ge", 0.9773, 0.7194, 0.937], ["O", 0.2951, 0.7679, 0.8989], ["O", 0.3404, 0.5241, 0.9101], ["O", 0.1602, 0.3705, 0.9591], ["O", 0.8548, 0.0171, 0.6915], ["Al", 0.6527, 0.5606, 0.7178], ["O", 0.9896, 0.6071, 0.9129], ["O", 0.1211, 0.3473, 0.6515], ["O", 0.1294, 0.8079, 0.9589], ["Al", 0.4257, 0.8897, 0.9233], ["O", 0.189, 0.5859, 0.698], ["O", 0.7346, 0.7295, 0.6996], ["O", 0.7996, 0.0043, 0.9066], ["Al", 0.4442, 0.3795, 0.8337], ["O", 0.5006, 0.0403, 0.7365], ["O", 0.4761, 0.466, 0.7209], ["O", 0.8938, 0.1132, 0.8553], ["O", 0.449, 0.3928, 0.8705], ["Al", 0.9903, 0.1647, 0.6661], ["O", 0.3415, 0.6688, 0.9616]]}, "structure_after_r2scan": {"lattice_angstrom": [[9.567, 5.524, 0.0], [-9.567, 5.524, 0.0], [0.0, 0.0, 46.238]], "sites_fractional": [["Ga", 0.0029, 0.4996, 0.6067], ["Ga", 0.1717, 0.8384, 0.6071], ["Ga", 0.009, 0.0082, 0.6078], ["Ga", 0.1672, 0.338, 0.6107], ["Ga", 0.3367, 0.6686, 0.6068], ["Ga", 0.3408, 0.1672, 0.606], ["Ga", 0.4991, 0.4916, 0.6085], ["Ga", 0.6766, 0.8303, 0.605], ["Ga", 0.5076, 0.9947, 0.6055], ["Ga", 0.669, 0.3302, 0.6041], ["Ga", 0.8362, 0.6644, 0.6045], ["Ga", 0.8364, 0.1637, 0.6058], ["N", 0.1677, 0.6679, 0.5935], ["N", 0.3437, 0.0014, 0.5922], ["N", 0.1746, 0.1749, 0.5937], ["N", 0.334, 0.4987, 0.5949], ["N", 0.5066, 0.827, 0.5917], ["N", 0.5041, 0.3321, 0.5916], ["N", 0.6655, 0.6586, 0.593], ["N", 0.8402, 0.9993, 0.5919], ["N", 0.6712, 0.1644, 0.5924], ["N", 0.8377, 0.4987, 0.5922], ["N", 0.0008, 0.8366, 0.5933], ["N", 0.0027, 0.3336, 0.5934], ["Ga", 0.1667, 0.6672, 0.5511], ["Ga", 0.3349, 0.0005, 0.5505], ["Ga", 0.1677, 0.1687, 0.5514], ["Ga", 0.3328, 0.499, 0.5519], ["Ga", 0.5005, 0.8321, 0.5501], ["Ga", 0.4999, 0.3333, 0.5502], ["Ga", 0.6655, 0.665, 0.5507], ["Ga", 0.8347, 1.0, 0.5503], ["Ga", 0.667, 0.1659, 0.5503], ["Ga", 0.8344, 0.4999, 0.5501], ["Ga", 0.0004, 0.8349, 0.5509], ["Ga", 0.0011, 0.3335, 0.5511], ["N", 0.0, 0.5, 0.5368], ["N", 0.1667, 0.8333, 0.5368], ["N", 0.0, 0.0, 0.5368], ["N", 0.1667, 0.3333, 0.5368], ["N", 0.3333, 0.6667, 0.5368], ["N", 0.3333, 0.1667, 0.5368], ["N", 0.5, 0.5, 0.5368], ["N", 0.6667, 0.8333, 0.5368], ["N", 0.5, 0.0, 0.5368], ["N", 0.6667, 0.3333, 0.5368], ["N", 0.8333, 0.6667, 0.5368], ["N", 0.8333, 0.1667, 0.5368], ["Ga", 0.0, 0.5, 0.4945], ["Ga", 0.1667, 0.8333, 0.4945], ["Ga", 0.0, 0.0, 0.4945], ["Ga", 0.1667, 0.3333, 0.4945], ["Ga", 0.3333, 0.6667, 0.4945], ["Ga", 0.3333, 0.1667, 0.4945], ["Ga", 0.5, 0.5, 0.4945], ["Ga", 0.6667, 0.8333, 0.4945], ["Ga", 0.5, 0.0, 0.4945], ["Ga", 0.6667, 0.3333, 0.4945], ["Ga", 0.8333, 0.6667, 0.4945], ["Ga", 0.8333, 0.1667, 0.4945], ["N", 0.1667, 0.6667, 0.4806], ["N", 0.3333, 1.0, 0.4806], ["N", 0.1667, 0.1667, 0.4806], ["N", 0.3333, 0.5, 0.4806], ["N", 0.5, 0.8333, 0.4806], ["N", 0.5, 0.3333, 0.4806], ["N", 0.6667, 0.6667, 0.4806], ["N", 0.8333, 1.0, 0.4806], ["N", 0.6667, 0.1667, 0.4806], ["N", 0.8333, 0.5, 0.4806], ["N", 0.0, 0.8333, 0.4806], ["N", 1.0, 0.3333, 0.4806], ["Ga", 0.1667, 0.6667, 0.4383], ["Ga", 0.3333, 1.0, 0.4383], ["Ga", 0.1667, 0.1667, 0.4383], ["Ga", 0.3333, 0.5, 0.4383], ["Ga", 0.5, 0.8333, 0.4383], ["Ga", 0.5, 0.3333, 0.4383], ["Ga", 0.6667, 0.6667, 0.4383], ["Ga", 0.8333, 1.0, 0.4383], ["Ga", 0.6667, 0.1667, 0.4383], ["Ga", 0.8333, 0.5, 0.4383], ["Ga", 0.0, 0.8333, 0.4383], ["Ga", 1.0, 0.3333, 0.4383], ["N", 0.0, 0.5, 0.4245], ["N", 0.1667, 0.8333, 0.4245], ["N", 0.0, 0.0, 0.4245], ["N", 0.1667, 0.3333, 0.4245], ["N", 0.3333, 0.6667, 0.4245], ["N", 0.3333, 0.1667, 0.4245], ["N", 0.5, 0.5, 0.4245], ["N", 0.6667, 0.8333, 0.4245], ["N", 0.5, 0.0, 0.4245], ["N", 0.6667, 0.3333, 0.4245], ["N", 0.8333, 0.6667, 0.4245], ["N", 0.8333, 0.1667, 0.4245], ["Ga", 0.0, 0.5, 0.3821], ["Ga", 0.1667, 0.8333, 0.3821], ["Ga", 0.0, 0.0, 0.3821], ["Ga", 0.1667, 0.3333, 0.3821], ["Ga", 0.3333, 0.6667, 0.3821], ["Ga", 0.3333, 0.1667, 0.3821], ["Ga", 0.5, 0.5, 0.3821], ["Ga", 0.6667, 0.8333, 0.3821], ["Ga", 0.5, 0.0, 0.3821], ["Ga", 0.6667, 0.3333, 0.3821], ["Ga", 0.8333, 0.6667, 0.3821], ["Ga", 0.8333, 0.1667, 0.3821], ["N", 0.1667, 0.6667, 0.3683], ["N", 0.3333, 1.0, 0.3683], ["N", 0.1667, 0.1667, 0.3683], ["N", 0.3333, 0.5, 0.3683], ["N", 0.5, 0.8333, 0.3683], ["N", 0.5, 0.3333, 0.3683], ["N", 0.6667, 0.6667, 0.3683], ["N", 0.8333, 1.0, 0.3683], ["N", 0.6667, 0.1667, 0.3683], ["N", 0.8333, 0.5, 0.3683], ["N", 0.0, 0.8333, 0.3683], ["N", 1.0, 0.3333, 0.3683], ["H", 0.3333, 1.0, 0.3462], ["H", 0.1667, 0.1667, 0.3462], ["H", 0.3333, 0.5, 0.3462], ["H", 0.5, 0.8333, 0.3462], ["H", 0.6667, 0.6667, 0.3462], ["H", 0.6667, 0.1667, 0.3462], ["H", 0.8333, 0.5, 0.3462], ["H", 0.0, 0.8333, 0.3462], ["H", 1.0, 0.3333, 0.3462], ["Ga", 0.9959, 0.4986, 0.0014], ["Ga", 0.1556, 0.8277, 0.9976], ["Ga", 0.9959, 0.9981, 0.9991], ["Ga", 0.1618, 0.3342, 0.0012], ["Ga", 0.3295, 0.6705, 0.0015], ["Ga", 0.3339, 0.1668, 0.0013], ["Ga", 0.4946, 0.5031, 0.004], ["Ga", 0.6644, 0.8368, 0.0008], ["Ga", 0.4877, 0.997, 0.9953], ["Ga", 0.6687, 0.3396, 0.0015], ["Ga", 0.83, 0.664, 0.9987], ["Ga", 0.8294, 0.1651, 0.0016], ["N", 0.1621, 0.6668, 0.0141], ["N", 0.3251, 0.9949, 0.0129], ["N", 0.1636, 0.1668, 0.0124], ["N", 0.3263, 0.5005, 0.015], ["N", 0.4971, 0.8384, 0.0133], ["N", 0.4968, 0.3364, 0.0158], ["N", 0.6644, 0.669, 0.0136], ["N", 0.8341, 0.0019, 0.0146], ["N", 0.6591, 0.1628, 0.0118], ["N", 0.8347, 0.5039, 0.0155], ["N", 0.9951, 0.8345, 0.0135], ["N", 0.996, 0.3305, 0.0149], ["Ga", 0.1658, 0.6673, 0.056], ["Ga", 0.3322, 0.9981, 0.0552], ["Ga", 0.166, 0.1662, 0.0557], ["Ga", 0.3321, 0.5002, 0.057], ["Ga", 0.4998, 0.8352, 0.0556], ["Ga", 0.4998, 0.3335, 0.057], ["Ga", 0.6679, 0.6677, 0.0561], ["Ga", 0.8343, 0.0003, 0.0564], ["Ga", 0.6643, 0.1651, 0.0552], ["Ga", 0.8338, 0.5013, 0.0566], ["Ga", 0.9998, 0.8334, 0.0555], ["Ga", 0.9995, 0.3332, 0.0567], ["N", 0.0, 0.5, 0.07], ["N", 0.1667, 0.8333, 0.07], ["N", 0.0, 0.0, 0.07], ["N", 0.1667, 0.3333, 0.07], ["N", 0.3333, 0.6667, 0.07], ["N", 0.3333, 0.1667, 0.07], ["N", 0.5, 0.5, 0.07], ["N", 0.6667, 0.8333, 0.07], ["N", 0.5, 0.0, 0.07], ["N", 0.6667, 0.3333, 0.07], ["N", 0.8333, 0.6667, 0.07], ["N", 0.8333, 0.1667, 0.07], ["Ga", 0.0, 0.5, 0.1123], ["Ga", 0.1667, 0.8333, 0.1123], ["Ga", 0.0, 0.0, 0.1123], ["Ga", 0.1667, 0.3333, 0.1123], ["Ga", 0.3333, 0.6667, 0.1123], ["Ga", 0.3333, 0.1667, 0.1123], ["Ga", 0.5, 0.5, 0.1123], ["Ga", 0.6667, 0.8333, 0.1123], ["Ga", 0.5, 0.0, 0.1123], ["Ga", 0.6667, 0.3333, 0.1123], ["Ga", 0.8333, 0.6667, 0.1123], ["Ga", 0.8333, 0.1667, 0.1123], ["N", 0.1667, 0.6667, 0.1262], ["N", 0.3333, 1.0, 0.1262], ["N", 0.1667, 0.1667, 0.1262], ["N", 0.3333, 0.5, 0.1262], ["N", 0.5, 0.8333, 0.1262], ["N", 0.5, 0.3333, 0.1262], ["N", 0.6667, 0.6667, 0.1262], ["N", 0.8333, 1.0, 0.1262], ["N", 0.6667, 0.1667, 0.1262], ["N", 0.8333, 0.5, 0.1262], ["N", 0.0, 0.8333, 0.1262], ["N", 1.0, 0.3333, 0.1262], ["Ga", 0.1667, 0.6667, 0.1685], ["Ga", 0.3333, 1.0, 0.1685], ["Ga", 0.1667, 0.1667, 0.1685], ["Ga", 0.3333, 0.5, 0.1685], ["Ga", 0.5, 0.8333, 0.1685], ["Ga", 0.5, 0.3333, 0.1685], ["Ga", 0.6667, 0.6667, 0.1685], ["Ga", 0.8333, 1.0, 0.1685], ["Ga", 0.6667, 0.1667, 0.1685], ["Ga", 0.8333, 0.5, 0.1685], ["Ga", 0.0, 0.8333, 0.1685], ["Ga", 1.0, 0.3333, 0.1685], ["N", 0.0, 0.5, 0.1824], ["N", 0.1667, 0.8333, 0.1824], ["N", 0.0, 0.0, 0.1824], ["N", 0.1667, 0.3333, 0.1824], ["N", 0.3333, 0.6667, 0.1824], ["N", 0.3333, 0.1667, 0.1824], ["N", 0.5, 0.5, 0.1824], ["N", 0.6667, 0.8333, 0.1824], ["N", 0.5, 0.0, 0.1824], ["N", 0.6667, 0.3333, 0.1824], ["N", 0.8333, 0.6667, 0.1824], ["N", 0.8333, 0.1667, 0.1824], ["Ga", 0.0, 0.5, 0.2247], ["Ga", 0.1667, 0.8333, 0.2247], ["Ga", 0.0, 0.0, 0.2247], ["Ga", 0.1667, 0.3333, 0.2247], ["Ga", 0.3333, 0.6667, 0.2247], ["Ga", 0.3333, 0.1667, 0.2247], ["Ga", 0.5, 0.5, 0.2247], ["Ga", 0.6667, 0.8333, 0.2247], ["Ga", 0.5, 0.0, 0.2247], ["Ga", 0.6667, 0.3333, 0.2247], ["Ga", 0.8333, 0.6667, 0.2247], ["Ga", 0.8333, 0.1667, 0.2247], ["N", 0.1667, 0.6667, 0.2385], ["N", 0.3333, 1.0, 0.2385], ["N", 0.1667, 0.1667, 0.2385], ["N", 0.3333, 0.5, 0.2385], ["N", 0.5, 0.8333, 0.2385], ["N", 0.5, 0.3333, 0.2385], ["N", 0.6667, 0.6667, 0.2385], ["N", 0.8333, 1.0, 0.2385], ["N", 0.6667, 0.1667, 0.2385], ["N", 0.8333, 0.5, 0.2385], ["N", 0.0, 0.8333, 0.2385], ["N", 1.0, 0.3333, 0.2385], ["H", 0.3333, 1.0, 0.2606], ["H", 0.1667, 0.1667, 0.2606], ["H", 0.3333, 0.5, 0.2606], ["H", 0.5, 0.8333, 0.2606], ["H", 0.6667, 0.6667, 0.2606], ["H", 0.6667, 0.1667, 0.2606], ["H", 0.8333, 0.5, 0.2606], ["H", 0.0, 0.8333, 0.2606], ["H", 1.0, 0.3333, 0.2606], ["O", 0.6696, 0.3359, 0.6443], ["O", 0.7376, 0.5509, 0.8875], ["Al", 0.9978, 0.1019, 0.8297], ["Ge", 0.6805, 0.7143, 0.784], ["O", 0.0675, 0.1511, 0.9085], ["O", 0.3191, 0.6755, 0.6462], ["O", 0.7666, 0.2612, 0.7402], ["O", 0.2041, 0.0518, 0.7], ["Ge", 0.2156, 0.0221, 0.8311], ["O", 0.6707, 0.7701, 0.75], ["O", 0.7859, 0.0331, 0.7392], ["Ge", 0.5798, 0.3992, 0.8866], ["O", 0.3504, 0.1968, 0.8215], ["O", 0.3923, 0.0077, 0.7842], ["O", 0.0933, 0.7687, 0.7283], ["O", 0.2768, 0.4803, 0.7647], ["O", 0.0, 0.241, 0.7621], ["O", 0.8993, 0.4661, 0.6967], ["O", 0.3069, 0.9519, 0.8506], ["O", 0.6796, 0.1134, 0.6885], ["Al", 0.5162, 0.3678, 0.9529], ["O", 0.5399, 0.7235, 0.8675], ["Al", 0.7826, 0.8859, 0.7233], ["O", 0.5163, 0.8192, 0.9134], ["Al", 0.7031, 0.3383, 0.8341], ["O", 0.291, 0.6461, 0.8532], ["O", 0.9842, 0.8426, 0.6801], ["Ge", 0.0697, 0.899, 0.7137], ["O", 0.4351, 0.8274, 0.8112], ["O", 0.9631, 0.9187, 0.7404], ["O", 0.6658, 0.3787, 0.9645], ["O", 0.6778, 0.878, 0.9626], ["Ge", 0.4272, 0.8173, 0.6673], ["Ge", 0.8202, 0.9976, 0.9435], ["O", 0.6257, 0.7686, 0.8132], ["O", 0.3756, 0.2, 0.963], ["O", 0.075, 0.0159, 0.8476], ["O", 0.8484, 0.7373, 0.7895], ["O", 0.545, 0.2638, 0.773], ["O", 0.5647, 0.5283, 0.7778], ["O", 0.088, 0.4753, 0.8139], ["O", 0.491, 0.2193, 0.6944], ["O", 0.9147, 0.012, 0.7961], ["O", 0.0209, 0.5169, 0.7502], ["Al", 0.3582, 0.1539, 0.7831], ["Al", 0.9974, 0.2226, 0.8841], ["O", 0.6129, 0.2755, 0.8703], ["O", 0.3581, 0.1768, 0.6463], ["Al", 0.8123, 0.4806, 0.6644], ["O", 0.9606, 0.8358, 0.9128], ["O", 0.9794, 0.0034, 0.9571], ["Al", 0.9808, 0.905, 0.7802], ["O", 0.6895, 0.0767, 0.7877], ["Ge", 0.0575, 0.4441, 0.6768], ["Al", 0.8163, 0.1643, 0.7144], ["Ge", 0.3261, 0.5182, 0.9465], ["O", 0.1484, 0.3611, 0.8688], ["Al", 0.9879, 0.5572, 0.8202], ["Ge", 0.986, 0.3405, 0.9437], ["O", 0.4876, 0.4559, 0.6473], ["Al", 0.5183, 0.0904, 0.866], ["O", 0.6729, 0.4725, 0.6856], ["Al", 0.9015, 0.5651, 0.8788], ["O", 0.1362, 0.2665, 0.8146], ["O", 0.1842, 0.89, 0.6435], ["O", 0.0421, 0.6816, 0.8544], ["O", 0.9719, 0.4646, 0.9628], ["Al", 0.4107, 0.4476, 0.7546], ["Al", 0.4054, 0.1176, 0.9313], ["Ge", 0.8565, 0.4436, 0.7346], ["Al", 0.2187, 0.7648, 0.8629], ["O", 0.0632, 0.071, 0.6473], ["O", 0.8265, 0.638, 0.6453], ["Al", 0.5885, 0.9981, 0.8196], ["O", 0.3677, 0.9165, 0.6859], ["O", 0.5862, 0.1517, 0.8279], ["Ge", 0.0762, 0.0103, 0.9202], ["Al", 0.1963, 0.0309, 0.6617], ["O", 0.4712, 0.0493, 0.9031], ["Al", 0.6409, 0.8899, 0.8853], ["O", 0.8399, 0.129, 0.6444], ["O", 0.7447, 0.5086, 0.744], ["O", 0.9457, 0.3132, 0.9084], ["O", 0.4592, 0.4873, 0.9624], ["O", 0.3717, 0.5019, 0.8247], ["O", 0.867, 0.4407, 0.8509], ["Al", 0.7029, 0.983, 0.6657], ["Ge", 0.8135, 0.7652, 0.6671], ["O", 0.57, 0.8321, 0.6859], ["Ge", 0.5189, 0.3302, 0.6643], ["O", 0.2975, 0.2644, 0.7671], ["O", 0.237, 0.0288, 0.9182], ["Al", 0.3854, 0.6746, 0.8902], ["O", 0.7441, 0.8438, 0.6443], ["O", 0.3075, 0.7457, 0.7534], ["O", 0.5499, 0.9575, 0.6423], ["O", 0.9777, 0.2757, 0.6951], ["O", 0.5921, 0.9772, 0.8589], ["O", 0.4407, 0.9902, 0.9554], ["Ge", 0.1917, 0.4482, 0.8372], ["Al", 0.5953, 0.1379, 0.7645], ["Ge", 0.1615, 0.3151, 0.7775], ["O", 0.6056, 0.4219, 0.8221], ["O", 0.1593, 0.9974, 0.7926], ["O", 0.4972, 0.3048, 0.9183], ["O", 0.864, 0.1689, 0.9603], ["O", 0.1369, 0.7349, 0.8026], ["O", 0.82, 0.4465, 0.7988], ["Al", 0.6688, 0.4431, 0.7842], ["O", 0.8295, 0.6703, 0.9598], ["Al", 0.4646, 0.6935, 0.832], ["O", 0.9706, 0.4853, 0.6475], ["Ge", 0.5078, 0.0731, 0.7002], ["Ge", 0.1611, 0.6541, 0.7316], ["Al", 0.8466, 0.0948, 0.7736], ["Ge", 0.301, 0.8201, 0.7871], ["Ge", 0.9719, 0.713, 0.9371], ["O", 0.2831, 0.7665, 0.898], ["O", 0.3316, 0.5224, 0.9103], ["O", 0.1597, 0.3673, 0.9592], ["O", 0.8516, 0.0102, 0.69], ["Al", 0.6477, 0.5492, 0.7162], ["O", 0.9793, 0.5984, 0.9128], ["O", 0.1183, 0.3454, 0.6516], ["O", 0.1242, 0.7986, 0.9589], ["Al", 0.4118, 0.8887, 0.9229], ["O", 0.1859, 0.585, 0.6983], ["O", 0.738, 0.7256, 0.7018], ["O", 0.7911, 0.9916, 0.9069], ["Al", 0.4373, 0.3818, 0.8332], ["O", 0.5063, 0.0358, 0.7357], ["O", 0.4736, 0.4708, 0.7208], ["O", 0.8976, 0.1261, 0.8543], ["O", 0.44, 0.3954, 0.8699], ["Al", 0.9871, 0.1611, 0.666], ["O", 0.337, 0.6652, 0.962]]}, "definitions": "The barrier for holes is the channel's valence edge less the insulator's, and that for electrons is the insulator's conduction edge less the channel's. By our own rule, the glass's valence edge passes over one filled level for every 20 anions, which in oxides usually puts it 0.2 to 0.7 eV under the highest, and with nitrogen can put it further. Its conduction edge passes over up to as many empty levels that are spread over fewer than ten atoms.", "run_times": ["r²SCAN and HSE06 on the channel's crystal (4 atoms): 11 s on 16 vCPUs (Intel Xeon).", "melt, quench and vibrations of the glass with PET-MAD, 6 runs (116 atoms): 2,377 to 3,209 s each on 4 vCPUs (AMD EPYC).", "r²SCAN relaxation of the glass in the DFT code, 6 runs (116 atoms): 170 to 387 s each on 16 vCPUs (AMD EPYC, Intel Xeon).", "levels of the glass in the DFT code, once with HSE06 and twice with dielectric-dependent PBE0, 6 runs (116 atoms): 204 to 743 s each on 16 vCPUs (AMD EPYC, Intel Xeon).", "melt and quench of the insulator on the channel with PET-MAD, 10 runs (304 atoms): 1,402 to 1,992 s each on 16 vCPUs (AMD EPYC).", "r²SCAN relaxation of the stack in the DFT code, 10 runs (394 atoms): 361 to 663 s each on 16 vCPUs (AMD EPYC, Intel Xeon)."]}